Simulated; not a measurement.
{"fragment": "CCHCH2CCCH2CH2CO", "formula": "C8H7O", "face": "Ru(0001)", "about": "Part of a network of reactions for the thermal atomic layer deposition of Ru on itself. The slab was cut from the crystal at rev-vdW-DF2's lattice (a = 2.711, c = 4.276 Å), and is 6.4 Å thick, with its lowest 50% of atoms held. In rev-vdW-DF2's tests of this slab with Cl, CO and an adatom, a finer k-mesh than the energies' moved an energy of adsorption by up to 0.01 eV (0.5%), a wider cell (where the site was the same) by 0.01 eV (0.6%), and more held layers by 0.07 eV (3.3%), where the percentages are of those energies' mean size.", "method": "Plane-wave PAW DFT. rev-vdW-DF2 made the structures and vibrations, from starts that learned potentials proposed, and r²SCAN+rVV10, optB88-vdW and RPBE are single points on those structures. optB88-vdW is close kin to rev-vdW-DF2, so their agreement shows little, and RPBE has no dispersion, so it binds large fragments too weakly. A star marks what is adsorbed. Each fragment is alone in its cell on a clean face, where a film that grows is crowded and rough. Energies are electronic, with no zero-point energy unless they say so. The slab is Ru64, with its lowest 32 atoms held, in a cell of 1.02 nm² by 22.5 Å, with a dipole correction. Its k-mesh is 2×2 shifted for structures and 3×3 shifted for energies, which are extrapolated from a Gaussian smearing of 0.2 eV. Each energy had a search for lower electronic states. rev-vdW-DF2's also tested for a magnet, and the other methods have spin only where it found one. Free molecules and solids were relaxed in rev-vdW-DF2 too, in cells and meshes of their own, and each method has one cutoff for them and the slab. Atoms count as bonded within 1.22 times the sum of their covalent radii plus 0.1 Å, and hollows of different stacking aren't told apart. Wavenumbers are with the slab held still, so by the reduced mass the stretch of a bond to one of its atoms is too low, by up to about half where that atom is much the lighter.", "search": "The learned potential PET-MAD relaxed 112 starts, which were made by docking it at random sites. It then tried 96 changes to the lowest. Another learned potential relaxed 144 more starts. DFT relaxed 5 of the proposed structures.", "known_errors": ["Against 9 binding energies of H, O and small molecules on Ru, Rh and Ir, derived from measurements, the mean absolute error was 0.33 eV (29% of the mean size) in rev-vdW-DF2, 0.49 (43%) in r²SCAN+rVV10, 0.33 (29%) in optB88-vdW and 0.29 (25%) in RPBE. In rev-vdW-DF2, all of them were too strong. RPBE's error is mostly that of NH₃ and two alkanes, which it binds too weakly or not at all. In rev-vdW-DF2, 7 differences between them of over 0.2 eV (0.61 on average) were 25% off, and 100% had the right sign. So rev-vdW-DF2 missed our pass mark (0.2 eV and 25%, with differences under 50% off and 85% right in sign). Trends between faces are barely tested. No measured case had a halogen, a precursor or a large ligand, or was on Mo or a compound.", "A random 75 early fragments were searched again, about three times as hard and from another seed. In rev-vdW-DF2 that found a state over 0.1 eV lower (3% of a mean formation energy) in 6 of them, by at most 0.8 eV. The larger ones among them had had about 50 to 65 starts on PET-MAD, where later ones have 112."], "first_starts_that_became_something_else_on_PET-MAD": {"cyclo[C(CCH2CH2CO)CCHCH2]*": 2, "CCHCH2CCCH2CHCO* + H*": 1}, "formation_energy_eV": {"reaction": "8 CH4(g) + H2O(g) → CCHCH2CCCH2CH2CO* + 13.5 H2(g)", "rev-vdW-DF2": 6.47, "r²SCAN+rVV10": 7.32, "optB88-vdW": 6.58, "RPBE": 9.66, "range": "3.19 eV, 42% of their mean size (0.85 eV without RPBE)", "signs": "agree"}, "in_rev-vdW-DF2": {"bonded": "C to 3 Ru; C to 1 Ru (×2); C to 2 Ru (×2); O to 1 Ru", "bonds_to_the_slab_Å": {"C1–Ru(s)": [1.95, 2.03, 2.11], "C2–Ru(s)": [2.31], "C7–Ru(s)": [2.12, 2.15], "C8–Ru(s)": [2.03, 2.44], "C15–Ru(s)": [2.0], "O16–Ru(s)": [2.15]}, "own_bonds_Å": {"C1–C2": 1.41, "C2–C4": 1.5, "C4–C7": 1.51, "C7–C8": 1.39, "C8–C9": 1.51, "C9–C12": 1.54, "C12–C15": 1.51, "C15–O16": 1.27}, "bader_charge_e": -1.26, "bader_charges_e": {"C1": -0.48, "C2": -0.09, "C4": 0.06, "C7": -0.27, "C8": -0.26, "C9": 0.06, "C12": 0.03, "C15": 0.6, "O16": -1.08}, "work_function_eV": {"clean": 5.3, "with_it": 4.39}, "d_band_centre_of_the_bonded_atoms_when_clean_eV": -1.46, "largest_move_of_a_slab_atom_Å": 0.2, "wavenumbers_cm-1": "82 136 159 171 186 245 275 295 325 350 355 370 466 481 484 567 589 643 678 790 805 869 895 943 964 984 1036 1054 1112 1123 1162 1184 1230 1259 1286 1355 1387 1394 1400 1405 1426 2854 2918 2926 2929 2960 2980 3054", "poses_and_their_eV_above_it_on_the_structures_mesh": [["C to 3 Ru; C to 1 Ru (×2); C to 2 Ru (×2); O to 1 Ru", 0.0], ["C to 3 Ru; C to 1 Ru; C to 2 Ru (×3); O to 1 Ru", 0.06], ["C to 3 Ru; C to 1 Ru (×2); C to 2 Ru (×2); O to 1 Ru", 0.08], ["C to 3 Ru (×3); C to 1 Ru; C to 2 Ru; O to 1 Ru", 0.09]], "structure_Å": "C1 0.00 0.00 1.30; C2 -0.17 1.01 2.26; H3 0.67 1.40 2.84; C4 -1.56 1.02 2.84; H5 -1.89 2.02 3.15; H6 -1.59 0.37 3.74; C7 -2.46 0.46 1.75; C8 -3.83 0.22 1.80; C9 -4.68 0.33 3.05; H10 -4.03 0.29 3.94; H11 -5.35 -0.55 3.09; C12 -5.54 1.60 3.13; H13 -6.16 1.59 4.04; H14 -4.89 2.49 3.15; C15 -6.44 1.70 1.91; O16 -7.69 1.75 2.08; Ru(s) -0.16 1.70 0.05; Ru(s) 1.28 -0.77 0.05; Ru(s) -1.56 -0.71 0.20; Ru(s) -2.89 1.64 0.04; Ru(s) -4.27 -0.73 0.06; Ru(s) -5.64 1.64 0.08; Ru(s) -8.28 1.66 0.01"}, "run_times": ["a search for a fragment's poses with the learned potential PET-MAD (80 atoms): 482 s on 16 vCPUs (AMD EPYC).", "relaxations with a learned potential, and not DFT (80 atoms): 20 s on one shared H100.", "rev-vdW-DF2 relaxation of a slab, 6 runs (64 to 80 atoms): 29 to 250 s each on 16 vCPUs (AMD EPYC, Intel Xeon).", "rev-vdW-DF2 single point on a slab, with a search for lower electronic states, 4 runs (64 to 80 atoms): 16 to 1,006 s each on 16 vCPUs (AMD EPYC, Intel Xeon).", "r²SCAN+rVV10 single point on a slab, with a search for lower electronic states, 2 runs (64 to 80 atoms): 130 to 488 s each on 16 vCPUs (AMD EPYC, Intel Xeon).", "optB88-vdW single point on a slab, with a search for lower electronic states, 2 runs (64 to 80 atoms): 32 to 165 s each on 16 vCPUs (AMD EPYC, Intel Xeon).", "RPBE single point on a slab, with a search for lower electronic states, 2 runs (64 to 80 atoms): 24 to 56 s each on 16 vCPUs (AMD EPYC).", "rev-vdW-DF2 force constants of an adsorbate by finite differences in the DFT code, 3 runs (80 atoms): 358 to 2,193 s each on 16 vCPUs (AMD EPYC, Intel Xeon)."]}